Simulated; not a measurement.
{"formula": "GeTeCl", "space_group": "P-1", "property": "effective masses", "method": {"name": "r²SCAN+rVV10 without spin–orbit coupling or phonons, as the bare bands' conductivity masses, averaged over each edge's carriers at 300 K", "program": "The DFT code and BoltzTraP2 26.3.1"}, "notes": ["A carrier's mass is the harmonic mean over directions.", "The distance to the next band is the least at one k-point, among the states within 0.1 eV of the edge.", "Spin–orbit coupling on its heavy atoms can change the masses markedly.", "Coordinates of k are in the reciprocal axes of the conventional cell."], "caution": "Some of these results are doubtful; see the notes after them.", "values": {"electron_mass_mₑ": 0.19, "electron_masses_by_direction_mₑ": {"at 18° from c": 0.066, "at 16° from b": 1.6, "at 18° from the normal to the bc plane": 3.1}, "electron_density_of_states_mass_mₑ": 0.87, "effective_density_of_conduction_states_at_300_K_per_cm3": 2e+19, "conduction_bottom_at": "zone-boundary point k = (0, 0.5, −0.5)", "distance_to_the_next_conduction_band_eV": 0.86, "hole_mass_mₑ": 0.23, "hole_masses_by_direction_mₑ": {"at 18° from [11−1]": 0.091, "at 17° from b": 0.46, "at 18° from [101]": 7.0}, "hole_density_of_states_mass_mₑ": 0.88, "effective_density_of_valence_states_at_300_K_per_cm3": 2.1e+19, "valence_top_at": "zone-boundary point k = (0.5, −0.5, 0)", "distance_to_the_next_valence_band_eV": 0.73}, "structure": {"cell": {"a": 5.351, "b": 5.762, "c": 6.438, "alpha": 103.23, "beta": 108.73, "gamma": 104.73}, "sites": [["Ge", "2i", 0.1039, 0.0308, 0.3261], ["Te", "2i", 0.4085, 0.1976, 0.0612], ["Cl", "2i", 0.1994, 0.6642, 0.3085]], "relaxed_in": "r²SCAN+rVV10", "starting_structure": "a calculated one from the Alexandria database"}, "ground_state": {"method": "r²SCAN+rVV10", "program": "dft", "energy_above_hull_meV_per_atom": 60, "magnetic_order": "none"}, "notes_on_the_results": {"notes": ["The gap of these bands, 0.26 eV, is well under HSE06's with spin–orbit coupling, 0.49, so a light band's mass is probably too light.", "The remaining notes are on the crystal's structure and ground state.", "In r²SCAN+rVV10, a gap as narrow as this crystal's is often half the real one, or less."], "on_the_method": {"known_error": "These bands' gap is far from HSE06's, which our tests don't cover, and a light band's mass can then be off by a factor of two or more."}}, "run_times": {"this_property": ["r²SCAN+rVV10 single point with band energies, 5 runs (6 atoms, 144 k-points): from 6 s (bands at 164 k-points) to 15 s (bands at 320 k-points) on 16 vCPUs (Intel Xeon), summing to 58 s.", "BoltzTraP2, band interpolation and Boltzmann transport (6 atoms, 2 bands, 685 irreducible k-points): 12 s on 4 vCPUs (AMD EPYC).", "Together these used 16 vCPU-minutes."]}}